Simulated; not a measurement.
{"what": "Modifying a surface, as before an etch: added HF, on a rearranged form of fluorinated rutile TiO₂(110), with terminal F and bridging F", "coverage": "4 HF molecules in the cell, which is 3.5 per nm², or 2/3 for each (1×1) cell of the unreconstructed face", "series": "The coverage changes, through 1, 2, 4, 6 and 8 in the cell.", "method": "Plane-wave PAW DFT in our DFT code, with a smooth cutoff centred on 570 eV, a Γ-centred 2×2 mesh, a dipole correction, and Gaussian smearing of 0.02 eV, extrapolated to zero. Slabs and gases were relaxed in r²SCAN+rVV10. RPBE, rev-vdW-DF2 and HSE06 are single points on the r²SCAN+rVV10 structures and lattice, and of those only rev-vdW-DF2 has dispersion. The cell keeps the untreated lattice, so a modified layer can be strained. Energies have no zero-point, thermal or spin–orbit terms, and none is a barrier. Each slab's energy had a search for lower electronic states, spin-polarised ones included (a lighter one in HSE06). Each gas is the lowest of a few shapes, in each functional's own lowest spin, which needn't be the measured ground state.", "starting_surface": "Ti₃₆F₁₂H₁₂O₇₂, over 114.8 Å². The slab was cut from the bulk crystal, with 3 trilayers, of which the lowest is held. Some of the top layer's O were each exchanged for two F, at places that were sought with the learned potential PET-MAD and ranked in r²SCAN+rVV10. Its back has split water, which stands in for the crystal below. Binding on this face swings with the number of layers. On the bare slab, split water is bound about 0.1 eV (8%) more strongly than the mean for six and seven layers, and NH₃ within 2% of it. The slab's highest filled level lies in its lower half, about 0.3 eV inside the upper half's gap. The slab's lowest empty level lies in its lower half, about 0.2 eV inside the upper half's gap. This is the ordered form. One in which a few F have changed places with in-plane O is lower by about 0.01 eV for each F. All that, and any count in its name, describes the surface as it was first made. A further search with nothing added, on learned potentials and then in DFT, found a rearranged form, which is the start here. Its energy against the first, in eV a cell, is -0.50 in r²SCAN+rVV10, -1.44 in RPBE and -0.67 in rev-vdW-DF2. Back bonds broken: 5 Ti–O and 2 Ti–F. New ones: 1 Ti–F and 2 Ti–O. Some F has gone into the slab, down to 1.4 Å under the first form's top cation. Atoms other than H, N, O, S and halogens that lie over 1.2 Å from the first places that they best match: 1 Ti (up to 2.4 Å; 1 lifted, by up to 2.0). Its top, from which heights count, lies 1.7 Å above the first form's. A real surface needn't have this form.", "search": "Basin hopping with short anneals, on the learned potentials PET-MAD-XS and PET-MAD-S (1.6), which have no spin, tried 6,029 structures, with the added atoms on the surface, in its bonds and beneath it. From the lowest, 200 more were tried on another learned potential. The lowest from a search that began on the surface as it was first made was a start and a candidate too. The lowest structures at a neighbouring coverage (after a further search) were also tried here, first on a learned potential. The surface's own atoms could move, but none was added or lost. A structure didn't count if a molecule had come off (but for a hydride that hydrogen bonds hold), if two like added atoms had bonded, if one lay among the held atoms, or if it stood over 6 Å above the starting top. DFT calculated 22 of them and relaxed 15, with PET-MAD-S choosing the optimiser's steps. The lowest in this cell needn't be the real surface's form, nor one that it can reach.", "known_errors": "This surface's values haven't been checked against measurements. On elemental metals, r²SCAN+rVV10 overbound 14 measured adatoms by a mean 12% of their bonds (0.41 eV), and RPBE erred by 5%. Against nine measured enthalpies of reactions among main-group gases, the bare electronic energies were off by a mean 2% (0.16 eV) in r²SCAN+rVV10, 8% in RPBE, 5% in rev-vdW-DF2 and 2% in HSE06. Against four of tungsten's fluorides, which also lack spin–orbit coupling, r²SCAN+rVV10 overbound by a mean 7% (0.9 eV). Removal energies haven't been checked against measurements, and aren't etch rates. They can jump by several eV between coverages, with how well the hole heals. Of about 1,600 whose remaining atoms another calculation also reached, a fifth were over 10% lower with the rest in its lowest known form. RPBE's removal energies can be far below the others'. In one test each on Si, TiN and HfO₂, relaxing the slabs in RPBE at its own volume raised them by 1, 5 and 19% (up to 0.65 eV), which closed under a fifth of that difference. A second search, twice as hard and from another seed, ended over 0.05 eV a cell above or below the first in 3 of 78 plain overlayers, and in 33 of 76 rebuilt layers. Those 33 differed by a median 3% of the mean reaction energy (0.04 eV), and four by over 10%. On the same structures and one k-point, VASP differed from our DFT code by a mean 0.7% in both 173 reaction energies (0.01 eV) and 100 removal energies (0.03 eV). Lower structures can still have been missed. A rebuilt layer's shift of levels depends on the structure that its search ended in, which all the methods share. In 76 such layers a second search moved it by a mean 22% (0.24 eV) in r²SCAN+rVV10, and by up to 2 eV, with a change of sign. It moved 78 plain overlayers' shifts by a mean 4%, and seven of those by 0.05 to 0.5 eV.", "lowest_structure_in_r²SCAN+rVV10": "Back bonds broken in the cell: 5 (2 of them to the starting surface's bridging OH, NHₓ or F). Added atoms that lie beneath a neighbour, other than H on N, O or a halogen: 0. Atoms other than H, N, O, S and halogens that lie over 1.2 Å from the starting places that they best match: 1 Ti (up to 3.2 Å). Still whole: 0 of the 4 HF. Formed, and still on the surface: 1 H₃O⁺.", "reaction_energies_eV (negative is downhill)": [{"reaction": "HF(g) → HF(surface, split or whole)", "mean_from_the_starting_surface": {"r²SCAN+rVV10": -0.95, "RPBE": -0.52, "rev-vdW-DF2": -0.83, "HSE06": -0.75}, "methods_on_its_sign": "they agree", "mean_from_2_to_4_in_the_cell": {"r²SCAN+rVV10": -0.95, "RPBE": -0.5, "rev-vdW-DF2": -0.82, "HSE06": -0.8}}], "taking_off_an_atom": {"about": "The energy to take one atom of the surface into the gas, alone or with ligands from within 5 Å. PET-MAD-S ranked up to 12 unlike atoms that have enough within that reach, mostly with only their own and the nearest others, and DFT relaxed what the easiest of those left behind. That had no further search, so each value is an upper bound on its reaction's energy in this cell. A lone atom was taken from a modified site. Bonds and moves are net changes, since a like atom can drop into the hole. Only these products were tried.", "from_this_surface": [{"leaves_as": "TiF₄(g)", "its_unpaired_electrons_in_r²SCAN+rVV10": 0, "energy_eV": {"r²SCAN+rVV10": 1.5, "RPBE": 0.1, "rev-vdW-DF2": 1.09, "HSE06": 0.83}, "methods_on_the_sign": "they agree", "bonds_cut": {"Ti–F": 2}, "its_ligands": "It had 4 of its 4 ligands already.", "atoms_tried": 1, "largest_move_of_the_rest_Å": 0.76}, {"leaves_as": "H₂O(g)", "its_unpaired_electrons_in_r²SCAN+rVV10": 0, "energy_eV": {"r²SCAN+rVV10": 1.31, "RPBE": 0.51, "rev-vdW-DF2": 1.15, "HSE06": 1.05}, "methods_on_the_sign": "they agree", "bonds_cut": {"O–H": 1}, "net_bonds_gained_by_the_rest": {"Ti–F": 1, "O–H": 1, "Ti–O": -1}, "its_ligands": "It had 2 of its 2 ligands already.", "atoms_tried": 2, "largest_move_of_the_rest_Å": 3.85}]}, "the_modified_layer": {"about": "All in r²SCAN+rVV10, as means over each group. For the surface's own atoms, two numbers are the values before and after the modification. Bonds are judged by distance. A back bond joins two of the starting surface's atoms, other than H and terminal groups, and counts as broken once it's 25% longer or another atom has gone into it. ICOHP (more negative for a stronger covalent bond, and not a bond energy) and the bond order ICOBI come from our DFT code's own, still provisional projection, and compare only between bonds of the same elements. Bader's charges are left out where their basins are in doubt. Löwdin's depend on the projection, and show only trends. The starting surface already has atoms like the added ones, so which count as added, here and in the structure, goes only by matching their places, and differs from the net change. That also counts any contact that has only slipped across our limit for a bond, with hardly a move.", "added_atoms": [{"atoms": "4 F, bonded to 1 Ti", "height_over_those_Å": 1.22, "Bader_charge_e": -0.64, "Löwdin_charge_e": -0.42, "F–Ti": {"length_Å": 1.799, "range_Å": [1.73, 1.86], "ICOHP_eV": -5.59, "ICOBI": 0.81}}, {"atoms": "4 H, bonded to 1 O", "height_over_those_Å": 0.0, "Bader_charge_e": 0.69, "Löwdin_charge_e": 0.44, "H–O": {"length_Å": 0.996, "ICOHP_eV": -8.79, "ICOBI": 0.68}}], "net_change_in_the_count_of_F_atoms, by_their_bonds_to_atoms_other_than_H": {"F with 1": 5, "F with 2": -1}, "lowest_and_highest_added_atom_over_the_starting_top_Å": [-2.08, 0.87], "mean_distance_to_the_nearest_like_added_atom_Å": {"H": 2.18, "F": 2.94}, "the_surface's_atoms": [{"atoms": "1 O, bonded to 1 H of the added atoms", "rise_Å": -0.03, "Bader_charge_e": [-0.99, -1.23], "change_of_Löwdin_charge_e": -0.14, "back_bonds_an_atom": {"before": 2.0, "kept": 2.0}, "kept_back_bonds": {"to": "Ti", "length_Å": [1.808, 1.951], "ICOHP_eV": [-6.2, -4.07], "ICOBI": [1.029, 0.587]}}, {"atoms": "1 lifted O, bonded to 3 H of the added atoms", "rise_Å": 1.61, "Bader_charge_e": [-1.03, -1.21], "change_of_Löwdin_charge_e": 0.09, "back_bonds_an_atom": {"before": 2.0, "kept": 0.0, "broken": 2.0}}, {"atoms": "2 Ti, bonded to 1 F of the added atoms", "rise_Å": 0.03, "Bader_charge_e": [2.36, 2.42], "change_of_Löwdin_charge_e": 0.05, "back_bonds_an_atom": {"before": 5.5, "kept": 5.0, "broken": 0.5}, "kept_back_bonds": {"to": "F, O", "length_Å": [1.949, 1.956], "ICOHP_eV": [-4.28, -4.06], "ICOBI": [0.63, 0.585]}}, {"atoms": "1 Ti, bonded to 2 F of the added atoms", "rise_Å": 1.31, "Bader_charge_e": [2.44, 2.49], "change_of_Löwdin_charge_e": 0.09, "back_bonds_an_atom": {"before": 5.0, "kept": 1.0, "broken": 4.0}, "kept_back_bonds": {"to": "F", "length_Å": [1.909, 1.886], "ICOHP_eV": [-3.95, -4.1], "ICOBI": [0.54, 0.544]}}], "broken_back_bonds_in_the_cell": 5, "held_by_hydrogen_bonds_alone": {"H₃O⁺": 1}}, "levels_eV": {"about": "The edges are the highest filled and lowest empty levels on the mesh, from the vacuum over the top face. The whole slab's are often states of its untreated back, so the upper half's take only levels with a third or more of their weight above about the starting slab's middle, and can jump by 1 eV or more as a level crosses that share. They are a thin slab's, which may be surface states, and aren't the bulk's ionisation energy or electron affinity.", "edges": {"r²SCAN+rVV10": {"before": {"whole_slab": [-8.79, -6.57], "upper_half": [-9.17, -6.19]}, "after": {"whole_slab": [-8.28, -6.09], "upper_half": [-8.62, -5.54]}}, "HSE06": {"before": {"whole_slab": [-9.61, -6.24], "upper_half": [-10.01, -5.81]}, "after": {"whole_slab": [-9.1, -5.76], "upper_half": [-9.46, -5.16]}}}, "rise_of_the_vacuum_level_over_the_held_atoms'_potential": {"r²SCAN+rVV10": -0.48, "RPBE": -0.47, "rev-vdW-DF2": -0.48, "HSE06": -0.48}}, "other_structures": {"others_that_r²SCAN+rVV10_relaxed_to_within_0.01_to_0.2_eV_a_cell": 1, "some_with_other_sites_or_bonds (which needn't be the next lowest)": [{"r²SCAN+rVV10_energy_above_this_one_eV_a_cell": 0.43, "added_atoms": "3 F bonded to 1 Ti; 2 H bonded to 1 F; 2 H bonded to 1 O; 1 F bonded to 2 Ti, with at least one of those over 0.6 Å above it. Broken bonds of the surface's own: 4."}, {"r²SCAN+rVV10_energy_above_this_one_eV_a_cell": 1.03, "added_atoms": "3 F bonded to 1 H; 3 H bonded to 1 F; 1 F bonded to 1 Ti; 1 H bonded to 1 O. Broken bonds of the surface's own: 0."}]}, "structure": {"about": "Relaxed in r²SCAN+rVV10, in Cartesian Å, and without its 90 deepest atoms.", "cell": [[10.972, 0.0, 0.0], [3.312, 10.46, 0.0], [0.0, 0.0, 30.0]], "added": ["F 5.82 4.61 15.26", "F 8.06 3.14 14.30", "H 6.22 0.18 13.93", "H 10.35 9.35 13.36", "H 8.72 9.46 13.22", "H 8.94 2.81 12.96", "F 11.64 8.91 12.64", "F 6.95 1.22 12.31"], "others": ["F 5.80 1.94 14.56", "Ti 6.33 3.56 13.99", "O 9.50 9.66 13.82", "F 2.36 1.78 12.75", "F 7.06 4.88 12.75", "F 4.93 3.52 12.73", "F 9.51 7.12 12.68", "F 10.88 0.09 12.67", "F 7.49 9.39 12.29", "F 5.21 7.82 12.04", "F 2.88 6.11 12.03", "O 9.15 2.61 12.02", "F 11.46 4.35 12.01", "Ti 2.50 1.72 11.00", "Ti 3.39 10.45 10.92", "Ti 9.52 6.88 10.92", "O 5.28 10.28 10.87", "O 2.87 8.54 10.86", "O 11.50 6.80 10.85", "O 7.57 7.08 10.84", "Ti 7.91 1.65 10.84", "O 2.83 3.68 10.83", "O 4.31 1.65 10.83", "O 9.11 5.07 10.83", "Ti 11.99 8.66 10.83", "O 5.23 5.41 10.80", "Ti 6.60 8.80 10.80", "O 11.44 1.91 10.75", "O 9.01 0.16 10.73", "Ti 1.72 5.21 10.73", "O 6.73 3.30 10.72", "Ti 4.18 6.94 10.71", "F 9.97 8.81 10.71", "Ti 10.31 3.39 10.68", "Ti 7.16 5.18 10.68", "Ti 4.80 3.37 10.65", "O 5.25 7.85 9.53", "O 9.08 2.62 9.52", "O 2.87 6.11 9.52", "O 11.48 4.39 9.51", "O 7.53 9.49 9.47", "F 6.76 0.92 9.47"]}, "run_times": ["r²SCAN+rVV10 relaxation of the starting surface in our DFT code, with other functionals' single points, 2 runs (132 atoms): 666 to 980 s each on 16 vCPUs (AMD EPYC, Intel Xeon).", "r²SCAN+rVV10 relaxations of a gas in our DFT code, with other functionals' single points, 3 runs (2 to 5 atoms): 167 to 1,851 s each on 8 vCPUs (AMD EPYC).", "relaxations with the treatment undone, on the learned potential PET-MAD-S (1.6): 132 s on 16 vCPUs (Intel Xeon).", "HSE06 single points in our DFT code, from r²SCAN+rVV10's states, 2 runs (132 to 140 atoms): 2,094 to 8,273 s each on 32 vCPUs (Intel Xeon).", "basin hopping on the learned potentials PET-MAD-XS and PET-MAD-S (1.6), 4 runs (140 atoms): 2,426 to 2,605 s each on 16 vCPUs (AMD EPYC, Intel Xeon).", "random changes to structures, with no calculation: 10 s on 4 vCPUs (AMD EPYC).", "relaxations with a learned potential, and not DFT, 2 runs (140 atoms): 4 to 49 s each on one shared H100.", "r²SCAN+rVV10 relaxations of a coverage's candidates in our DFT code, with other functionals' single points (140 atoms): 10,010 s on 16 vCPUs (AMD EPYC 9755).", "r²SCAN+rVV10 relaxations of the surfaces that products leave behind, in our DFT code, with other functionals' single points (135 atoms): 2,108 s on 16 vCPUs (Intel Xeon)."]}